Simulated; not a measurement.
{"formula": "Sr2GaTaO6", "space_group": "C2/m", "property": "elastic stiffness", "method": {"name": "r²SCAN, from the stresses under small strains with the atoms relaxed, at 0 K", "program": "dft", "known_error": "In our tests of r²SCAN on semiconductors and insulators without moments, the bulk modulus was typically 6% from the measured one (167 crystals), and the shear modulus 4%, mostly too high (57)."}, "notes": ["The values leave out spin–orbit coupling.", "The remaining notes are on the crystal's structure and ground state.", "In a wide-gap oxide of Ti, V, Nb, Ta, Mo or W, the gap in r²SCAN is typically 0 to 15% below the measured edge of absorption, by our tests."], "caution": "Some of these results are doubtful; see the notes after them.", "structure": {"cell": {"a": 9.651, "b": 5.574, "c": 5.592, "beta": 125.39}, "sites": [["Sr", "4i", 0.2503, 0, 0.7515], ["Ga", "2a", 0, 0, 0], ["Ta", "2d", 0, 0.5, 0.5], ["O", "4i", 0.25, 0, 0.2885], ["O", "8j", 0.0197, 0.25, 0.7695]], "relaxed_in": "r²SCAN", "starting_structure": "a calculated one from the Alexandria database"}, "values": {"bulk_modulus_GPa": null, "shear_modulus_GPa": null, "young_modulus_GPa": null, "poisson_ratio": null, "elastically_stable": null, "elastic_constants_GPa": null, "density_g_per_cm3": 7.07}, "ground_state": {"method": "r²SCAN", "program": "dft", "energy_above_hull_meV_per_atom": 0, "magnetic_order": "none"}, "notes_on_the_results": {"notes": ["A strain of about 1% moves atoms by up to 0.22 Å, too far for the stresses to be taken as linear in it, so there are no reliable elastic constants. The crystal is very soft along that motion, or unstable. Atoms of the site O2, counting that element's sites in the structure's order, move furthest, one of them roughly along [110], under the strain ε₅ = +1.5%, ε₆ = −1.5% (x along a and y in the plane of a and b).", "A linear fit to the stresses all the same gives, in GPa, C₁₁ = 325, C₁₂ = 115, C₁₃ = 109, C₂₂ = 298, C₂₃ = 115, C₃₃ = 335, C₄₄ = 59.2, C₅₅ = 70.5, C₆₆ = 77.9, C₁₅ = −23.2, C₂₅ = 16.4, C₃₅ = 1.0, C₄₆ = 19.8 (atoms relaxed under strains of about 1%, x along a and y in the plane of a and b). Hill's mean of those gives a bulk modulus of 182 GPa and a shear modulus of 78.4 GPa. These numbers may be far off, and don't count as results."]}, "run_times": {"this_property": ["r²SCAN relaxation in a fixed cell for the elastic constants, 8 runs (10 atoms, 144 k-points): from 7 s (3 steps) to 30 s (9 steps) on 16 vCPUs (Intel Xeon), summing to 2.0 min."]}}